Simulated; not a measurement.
{"formula": "LuSnSbO6", "space_group": "P312", "property": "electric field gradients and quadrupole couplings", "method": {"name": "r²SCAN", "program": "dft", "known_error": "In our tests on 74 crystals, 83 quadrupole couplings of various elements lay typically 10% from the measured ones, and within 25% four times in five, though small ones can be far off."}, "notes": ["The gradients are for atoms at rest. Vzz is the tensor's principal value of largest size. A coupling is the size of eQVzz/h, for the isotope's tabulated quadrupole moment Q (Stone, IAEA, INDC(NDS)-0833, 2021).", "Spin–orbit coupling is left out, which can move the gradients at and beside Lu, Sn and Sb. In our tests it moved some heavy elements' by next to nothing, and Bi's in Bi₂Se₃ by over half.", "The remaining notes are on the crystal's structure and ground state.", "The gap in r²SCAN is typically 20 to 30% too narrow, by our tests."], "structure": {"cell": {"a": 5.273, "c": 4.751}, "sites": [["Lu", "1a", 0, 0, 0], ["Sn", "1d", "1/3", "2/3", 0.5], ["Sb", "1f", "2/3", "1/3", 0.5], ["O", "6l", 0.3575, 0.0105, 0.2706]], "relaxed_in": "r²SCAN", "starting_structure": "a calculated one, made by putting other elements into a structure from the Materials Project or the Crystallography Open Database and relaxing it with the learned potential PET-OMat"}, "values": {"sites": {"Lu": {"Vzz_1e21_V_per_m2": -1.61, "asymmetry": 0.0, "isotope": "175Lu", "quadrupole_coupling_size_MHz": 136, "highest_NQR_line_MHz": 29.1}, "Sn": {"Vzz_1e21_V_per_m2": 5.91, "asymmetry": 0.0}, "Sb": {"Vzz_1e21_V_per_m2": 4.03, "asymmetry": 0.0, "Vzz_axis": "along c", "isotope": "121Sb", "quadrupole_coupling_size_MHz": 53.0, "highest_NQR_line_MHz": 15.9}, "O": {"Vzz_1e21_V_per_m2": -8.83, "asymmetry": 0.59, "isotope": "17O", "quadrupole_coupling_size_MHz": 5.47, "highest_NQR_line_MHz": 1.55}}}, "ground_state": {"method": "r²SCAN", "program": "dft", "energy_above_hull_meV_per_atom": 31, "magnetic_order": "none"}, "notes_on_the_results": {"notes": ["By Löwdin's projections, Sb's p orbital along the axis of Vzz holds 0.58 electrons, and the two across it 0.59 each on average. These counts move charge from anions to cations, so they compare only between sites with like neighbours, and to about 0.03 electron. In our tests an imbalance of under 0.2 electron followed the gradient poorly."]}, "run_times": {"this_property": ["r²SCAN single point with electric field gradients (9 atoms, 392 k-points): 25 s on 4 vCPUs (Intel Xeon).", "r²SCAN single point (9 atoms, 392 k-points): 29 s on 4 vCPUs (Intel Xeon).", "Together these used 3.6 vCPU-minutes."]}}